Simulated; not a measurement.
{"formula": "Sr2YbNbO6", "space_group": "P2_1/c", "property": "Bader charges", "method": {"name": "r²SCAN, with Bader's analysis of the density", "program": "our DFT code", "known_error": "In our tests on over 100 crystals, our DFT code's and VASP's mean charges of an element differed by 0.01 e in the median, and by about 0.3 e at most, in perchlorates, where our DFT code's match a calculation with all the electrons."}, "notes": ["A Bader charge is not an oxidation state: in a salt it's usually smaller, and in an alloy it also counts how the atoms share the space.", "Our own script averages the atoms' charges, and gives any maximum of the density on a bond between two like atoms of a non-metal or metalloid to those atoms.", "The values leave out spin–orbit coupling.", "The remaining notes are on the crystal's structure and ground state.", "r²SCAN binds trivalent Yb too weakly, by about 0.6 eV for each Yb atom beyond its usual error, and divalent YbCl₂ by 0.4, in our tests against measurement. It also puts Yb's filled 4f levels too high, which narrows the gap of a compound of divalent Yb or closes it.", "Beside the open 4f shell of trivalent Ce, Eu or Yb, the gap in r²SCAN usually opens at the 4f levels, and was 4 to 8 times too narrow in our tests on five oxides.", "With spin–orbit coupling a gap in r²SCAN is usually too narrow, so it needn't be nearer the real one than the gap without.", "r²SCAN can choose the wrong magnetic order, or give one to a crystal that really has none."], "caution": "The crystal's structure or ground state is in some doubt; see the notes after the results.", "values": {"mean_charges_e": {"Sr": 1.62, "Yb": 2.13, "Nb": 2.86, "O": -1.37}, "mean_basin_volumes_Å3": {"Sr": 16.4, "Yb": 11.8, "Nb": 8.8, "O": 14.1}}, "structure": {"cell": {"a": 5.787, "b": 5.833, "c": 10.012, "beta": 125.1}, "sites": [["Sr", "4e", 0.2572, 0.0334, 0.7498], ["Yb", "2a", 0, 0, 0], ["Nb", "2d", 0.5, 0, 0.5], ["O", "4e", 0.1865, 0.0221, 0.2631], ["O", "4e", 0.2659, 0.7023, 0.0385], ["O", "4e", 0.3433, 0.226, 0.0429]], "relaxed_in": "r²SCAN", "starting_structure": "a measured one from the Crystallography Open Database"}, "ground_state": {"method": "r²SCAN", "program": "our DFT code", "energy_above_hull_meV_per_atom": 0, "magnetic_order": "antiferromagnetic"}, "notes_on_the_results": {"notes": ["The remaining notes are on the crystal's structure and ground state.", "The ground state's band edges weren't searched for again with spin–orbit coupling, so its gap with that may be too wide."]}, "run_times": {"this_property": ["Our DFT code, r²SCAN single point with Bader charges (40 atoms, 80 k-points, spin-polarised): 5.4 min on 16 vCPUs (AMD EPYC)."]}}